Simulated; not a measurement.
{"formula": "Dy2O3", "space_group": "Ia-3", "property": "self-trapping of a carrier as a small polaron", "of": {"carrier": "electron"}, "method": {"name": "r²SCAN supercell at one k-point, searched from several distortions in PBEsol, with the carrier's self-interaction avoided by taking its energy from an orbital of the distorted, neutral cell and its forces from a run with a twentieth of it, and corrected for the cell's size", "program": "VASP 6.6.1, with our DFT code for the permittivities, and pydefect 0.10.1 for the correction", "known_error": "In 34 cases in oxides and halides, of which only three were free holes, it agreed with measurement on whether a carrier traps itself."}, "notes": ["The 4f shell of Dy is frozen, so the electron can't go into it here. If it does in the real crystal, it is trapped more deeply.", "The remaining notes are on the crystal's structure and ground state.", "Dy is calculated as trivalent, with its 4f electrons held in the core, so their moment and levels are left out. Its PAW file is pslibrary's, regenerated with an added f projector that was set by agreement with VASP.", "The gap in r²SCAN is usually too narrow, but the 4f levels that are left out, above all Pr's and Tb's, can really lie inside a wide gap, and make the real one narrower still."], "caution": "Some of these results are doubtful; see the notes after them.", "structure": {"cell": {"a": 10.598}, "sites": [["Dy", "8a", 0, 0, 0], ["Dy", "24d", 0.2825, 0, 0.25], ["O", "48e", 0.0986, 0.141, 0.6295]], "relaxed_in": "r²SCAN", "starting_structure": "a calculated one from the Materials Project"}, "values": {"trapping_energy_eV": null}, "ground_state": {"method": "r²SCAN", "program": "our DFT code", "energy_above_hull_meV_per_atom": 0, "magnetic_order_without_4f_moments": "none"}, "notes_on_the_results": {"notes": ["The supercell has 80 atoms, and its images lie 10.6 Å apart. In that cell, at one mean-value k-point, away from Γ, VASP relaxed three starting distortions with PBEsol, and then with r²SCAN the lowest that stayed localised. In r²SCAN, at that k-point, the undistorted cell's lowest empty orbital is 65% on Dy and 35% on O, counting only what lies within spheres about the atoms, which would miss much of it if it is s-like. The electron's level is the energy of the lowest empty orbital of the distorted, neutral cell.", "The numbers below aren't settled, and the electron may not be trapped at all, since it is spread over many atoms, and bound only by the correction for the cell's size.", "The electron traps itself, and gains 0.27 eV over a free one at the conduction-band bottom. Its level lies 1.52 eV below that edge, and the distortion costs 1.25 eV of that.", "20% of its orbital is on one Dy, with 48% in all on three more Dy nearby. The first Dy's 6 bonds to O, of 2.28 Å, change by between −0.01 and +0.07 Å.", "These energies already include pydefect's correction for the cell's small size, mostly for the ions' polarisation beyond it. It lowers the electron's energy by 0.34 eV and deepens its level by 0.68 eV, but those parts depend on the supercell, and only the totals belong to the crystal. The correction uses a high-frequency permittivity of 3.8, and a static permittivity of 12.8.", "Hopping barrier: not settled, since at a hop's midpoint the carrier spreads too far for this cell to show whether it is still bound.", "The remaining notes are on the crystal's structure and ground state.", "Only estimates put some other structures of this formula higher, so one may still be lower. They rest partly on a stored DFT result in VASP's r²SCAN+rVV10, shifted by a fit to the scale of our DFT code's r²SCAN, and partly on a structure that a learned potential relaxed, and DFT didn't."]}, "run_times": {"this_property": ["Our DFT code, r²SCAN single point (40 atoms, 3×3×3 k-mesh): 10 s on 4 vCPUs (AMD EPYC).", "Our DFT code, r²SCAN DFPT Γ-point phonons, permittivity and Born charges with their ground state (40 atoms, 3×3×3 k-mesh): 9.3 min on 16 vCPUs (AMD EPYC).", "pydefect, finite-size charge corrections, 5 runs: 2 to 6 s each on 4 vCPUs (AMD EPYC), summing to 23 s."]}}